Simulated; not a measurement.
{"formula": "LaYPd4Ga2", "space_group": "P-6m2", "property": "Bader charges", "method": {"name": "r²SCAN, with Bader's analysis of the density", "program": "our DFT code", "known_error": "In our tests on over 100 crystals, our DFT code's and VASP's mean charges of an element differed by 0.01 e in the median, and by about 0.3 e at most, in perchlorates, where our DFT code's match a calculation with all the electrons."}, "notes": ["A Bader charge is not an oxidation state: in a salt it's usually smaller, and in an alloy it also counts how the atoms share the space.", "Our own script averages the atoms' charges, and gives any maximum of the density on a bond between two like atoms of a non-metal or metalloid to those atoms.", "Electrons between the atoms, as in an electride, count as an atom's unless the density has a maximum there."], "caution": "The crystal's structure or ground state is in some doubt; see the notes after the results.", "structure": {"cell": {"a": 4.404, "c": 9.322}, "sites": [["La", "1a", 0, 0, 0], ["Y", "1d", "1/3", "2/3", 0.5], ["Pd", "2g", 0, 0, 0.3342], ["Pd", "2h", "1/3", "2/3", 0.1873], ["Ga", "2i", "2/3", "1/3", 0.2634]], "relaxed_in": "r²SCAN", "starting_structure": "a calculated one from the Open Quantum Materials Database"}, "values": {"mean_charges_e": {"La": 1.54, "Y": 1.77, "Pd": -0.92, "Ga": 0.19}, "mean_basin_volumes_Å3": {"La": 21.9, "Y": 15.1, "Pd": 21.4, "Ga": 16.9}}, "ground_state": {"method": "r²SCAN", "program": "our DFT code", "energy_above_hull_meV_per_atom": 22, "magnetic_order": "none"}, "notes_on_the_results": {"notes": ["The remaining notes are on the crystal's structure and ground state.", "Another structure of this formula, one built by analogy with a form of CeYPd₄Ga₂, in space group Pmc2_1, lies 16 meV per atom below the crystal."]}, "run_times": {"this_property": ["Our DFT code, r²SCAN single point with Bader charges (8 atoms, 726 k-points): 28 s on 4 vCPUs (AMD EPYC)."]}}